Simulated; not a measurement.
{"formula": "Nd2NI3", "space_group": "C2/m", "property": "band gap", "method": {"name": "HSE06, without phonons or spin–orbit coupling, but for the values that name the coupling", "program": "our DFT code", "known_error": "In our tests on six semiconductors with 4f electrons in the core, HSE06's gap was narrower than the measured one, mostly an edge of absorption, by 0.35 eV on average and by up to 0.6."}, "notes": ["Real 4f levels can lie within the gap, and absorb light below it.", "Coordinates of k are in the reciprocal axes of the conventional cell.", "The remaining notes are on the crystal's structure and ground state.", "Nd is calculated as trivalent, with its 4f electrons held in the core, so their moment and levels are left out. Its PAW file is pslibrary's, regenerated with an added f projector that was set by agreement with VASP.", "The ground state's values with spin–orbit coupling are our DFT code's without it, plus the changes that VASP finds in r²SCAN, since our DFT code can't add it with our PAW files that hold 4f electrons in the core."], "caution": "The crystal's structure or ground state is in some doubt; see the notes after the results.", "structure": {"cell": {"a": 18.671, "b": 4.109, "c": 12.028, "beta": 121.74}, "sites": [["Nd", "4i", 0.0756, 0, 0.4562], ["Nd", "4i", 0.3693, 0, 0.223], ["N", "4i", 0.0708, 0, 0.6485], ["I", "4i", 0.1624, 0, 0.014], ["I", "4i", 0.274, 0, 0.3806], ["I", "4i", 0.4533, 0, 0.7671]], "relaxed_in": "r²SCAN+rVV10", "starting_structure": "a calculated one from the Open Quantum Materials Database"}, "values": {"band_gap_eV": 2.09, "gap_type": "indirect", "valence_top_at": "zone-boundary point k = (0, 0, 0.5)", "conduction_bottom_at": "zone-boundary point k = (1, 0, 0)", "least_direct_gap_eV": 2.14, "least_direct_gap_at": "zone-boundary point k = (1, 0, 0)", "band_gap_with_spin_orbit_eV": 1.9, "least_direct_gap_with_spin_orbit_eV": 1.95}, "ground_state": {"method": "r²SCAN+rVV10", "program": "our DFT code", "energy_above_hull_meV_per_atom": 36, "band_gap_eV": 1.57, "band_gap_with_spin_orbit_eV": 1.38, "magnetic_order_without_4f_moments": "none"}, "notes_on_the_results": {"notes": ["The gap with spin–orbit coupling is HSE06's, less the 0.19 eV that the coupling takes from the gap in VASP's r²SCAN on this structure. That is only an estimate, and may be too wide, since VASP's band edges weren't searched for. The least direct gap with it is estimated in the same way. The coupling can't be added in our DFT code, since our PAW files with 4f electrons in the core are only scalar-relativistic.", "The remaining notes are on the crystal's structure and ground state.", "The crystal lies 36 meV per atom above another structure of this formula, one built by analogy with a form of Gd₂NBr₃, in space group P-1.", "The ground state's band edges weren't searched for again with spin–orbit coupling, so its gap with that may be too wide."]}, "run_times": {"this_property": ["Our DFT code, HSE06 single point with band energies (12 atoms, 24 k-points, bands at 1 k-point): 2.7 min on 16 vCPUs (Intel Xeon)."]}}